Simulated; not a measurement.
{"formula": "MgNi2WO6", "space_group": "R3", "property": "altermagnetism and spin splitting", "method": {"name": "r²SCAN+U (U = 2.4 eV on Ni and 3 eV on W)", "program": "dft", "known_error": "Its classing of a given order agreed with a second analysis for all 137 antiferromagnets in our tests, so it is as sure as the calculated order and structure."}, "notes": ["The values leave out spin–orbit coupling.", "The remaining notes are on the crystal's structure and ground state.", "In our tests on oxides of divalent Mn or Ni, the gap in r²SCAN with a U was mostly too narrow, by up to 1.8 eV.", "r²SCAN+U can choose the wrong magnetic order, or give one to a crystal that really has none."], "values": {"is_altermagnet": false, "largest_spin_moment_within_a_sphere_μB": 1.67}, "structure": {"cell": {"a": 5.095, "c": 13.888}, "sites": [["Mg", "3a", 0, 0, 0], ["Ni", "3a", 0, 0, 0.2076], ["Ni", "3a", 0, 0, 0.7053], ["W", "3a", 0, 0, 0.506], ["O", "9b", 0, 0.3605, 0.7735], ["O", "9b", 0.0053, 0.7096, 0.6011]], "relaxed_in": "r²SCAN+U (U = 2.4 eV on Ni and 3 eV on W)", "starting_structure": "a calculated one from the Alexandria database"}, "ground_state": {"method": "r²SCAN+U", "program": "dft", "energy_above_hull_meV_per_atom": 63, "magnetic_order": "antiferromagnetic"}, "notes_on_the_results": {"notes": ["In the calculated order, spins are opposed in all of the Ni1–Ni2 pairs at 3.72 Å and in none at 3.76 Å. An element's sites are numbered as they come in the structure. The real crystal's pattern can be another.", "It isn't an altermagnet, since a translation takes one spin's atoms to the other's, which makes the two spins' bands the same at every k-point. None of the orders that were searched is one."]}}